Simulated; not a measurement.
{"material": "amorphous Ga₂O₃ on SiGe₃", "family": "amorphous insulators on silicon, germanium and other cubic channels", "design": {"channel": "SiGe3", "host": "Ga", "guest": null, "share": 0.3, "nitrogen": 0}, "what": "one periodic stack of amorphous Ga₂O₃ and SiGe₃(001), with two interfaces", "formula": "Ga58Ge64O103Si24", "method": "A stack is periodic, with two abrupt interfaces on SiGe₃(001), and has no native oxide, interlayer, hydrogen or fixed charge. The insulator has just enough extra anions to take the electrons of the faces' cut bonds. The channel is an unstrained, ordered cell of eight atoms, and not a random alloy. The insulator was melted and quenched between the faces by the learned potential PET-MAD, with every mass set to 25 u, under restraints that keep the channel whole, its back bonds free of anions, the anions apart and the film unpolarised. Then r²SCAN relaxed it for up to about eight steps at one k-point, with the channel's inner planes held, and lined up the two sides by the potentials at their atoms. The insulator's edges are medians over 6 cells of the glass alone, which PET-MAD quenched and r²SCAN relaxed. They are from PBE0 with 1/ε∞ of exact exchange, in one snapshot of PET-MAD's zero-point and 300 K vibrations. The channel's edges are HSE06's at r²SCAN's lattice, with the valence edge raised as spin–orbit coupling raises r²SCAN's. The code is our DFT code, but for the channel's lattice and spin–orbit shift and the glass's ε∞, which are VASP's.", "check_against_measurements": {"summary": "This method failed its check, against internal photoemission from one group on 12 channels and photoemission from seven groups on silicon. Between channels, a change in the insulator's conduction edge over the channel's valence edge was 0.68 eV off (root mean square), where 0.5 was allowed and predicting no change gives 0.70. A change of insulator was 0.69 eV off for electrons, against 0.64, and 0.87 for holes, against 0.92. Without silica, both were about twice as far off as predicting no change. Against internal photoemission, the conduction edges of insulators other than silica lay 0.5 eV too low on silicon, on average, and 0.5 eV too high on germanium. Barriers for holes were 0.7 eV too high on average, and Al₂O₃'s and HfO₂'s on silicon 0.9 to 2.3 eV too high. Nine of the alloy channels weren't compared, SiGe among them. The channel's gap, which the barrier for electrons subtracts, is unchecked, as are the density, the permittivity and the bonds.", "properties": {}}, "caveats": ["The potential feels no long-range field, and it sets where the ions near the interface end up, and so the interface's dipole. Melting eight pairs again in r²SCAN moved their mean barriers by up to 0.7 eV, and the standard errors leave that out.", "A stack has a gap if r²SCAN gives it over 0.3 eV at its one k-point. The others are averaged in, and the mean is unsound if they are the majority.", "By our own rule, a cell is partly crystallised if its cations' strongest Bragg peak is over half a perfect crystal's. Glassy ones have 0.15 to 0.4 of it, and some lie between.", "The hybrid's gaps of these glasses can miss those of real films by about 2 eV either way. Silica's is 9.9 eV against a measured 8.9 (Afanas'ev and Stesmans, 2000)."], "this_stack": {"electron_barrier_ev": 0.328, "hole_barrier_ev": 3.54, "r2scan_gap_at_one_k_point_ev": 0.969}, "mean_of_all_stacks": {"electron_barrier_ev": -0.103, "hole_barrier_ev": 3.971, "percent_with_a_gap": 50.0}, "partly_crystallised": false, "strongest_bragg_peak_of_the_cations": 0.272, "mean_atom_of_the_channel_faces": {"bonds_to_insulator_anions": 2.062, "bonds_to_insulator_cations": 0.062, "bonds_along_the_face": 0.0, "share_with_under_four_bonds": 0.0}, "largest_force_left_ev_angstrom": 0.025, "quench_ps": 14.4, "structure_from_learned_potential": {"lattice_angstrom": [[11.229, 0.0, 0.0], [0.0, 11.229, 0.0], [0.0, 0.0, 32.719]], "sites_fractional": [["Ge", 0.0146, 0.0322, 0.4234], ["Ge", 0.2939, 0.279, 0.4249], ["Ge", 0.9954, 0.4705, 0.4266], ["Ge", 0.2621, 0.7901, 0.4402], ["Ge", 0.4838, 0.9945, 0.4305], ["Ge", 0.7698, 0.2669, 0.4273], ["Ge", 0.502, 0.5138, 0.4285], ["Ge", 0.7577, 0.7501, 0.4277], ["Ge", 0.3835, 0.1263, 0.3824], ["Ge", 0.3667, 0.6422, 0.3909], ["Ge", 0.8762, 0.1355, 0.3808], ["Ge", 0.8906, 0.628, 0.3862], ["Si", 0.1381, 0.3725, 0.3845], ["Si", 0.1371, 0.8901, 0.3875], ["Si", 0.6305, 0.3871, 0.3871], ["Si", 0.6321, 0.8868, 0.3887], ["Si", 0.2539, 0.0042, 0.3427], ["Si", 0.2534, 0.5077, 0.3453], ["Si", 0.7502, 0.0031, 0.3437], ["Si", 0.7559, 0.5048, 0.3446], ["Ge", 0.0079, 0.2569, 0.3415], ["Ge", 0.0134, 0.7594, 0.345], ["Ge", 0.5111, 0.2578, 0.3436], ["Ge", 0.5037, 0.7574, 0.3463], ["Ge", 0.1264, 0.1236, 0.3003], ["Ge", 0.3736, 0.3764, 0.3003], ["Ge", 0.1264, 0.6236, 0.3003], ["Ge", 0.3736, 0.8764, 0.3003], ["Ge", 0.6264, 0.1236, 0.3003], ["Ge", 0.8736, 0.3764, 0.3003], ["Ge", 0.6264, 0.6236, 0.3003], ["Ge", 0.8736, 0.8764, 0.3003], ["Ge", 0.0014, 0.9986, 0.2564], ["Ge", 0.2486, 0.2514, 0.2564], ["Ge", 0.0014, 0.4986, 0.2564], ["Ge", 0.2486, 0.7514, 0.2564], ["Ge", 0.5014, 0.9986, 0.2564], ["Ge", 0.7486, 0.2514, 0.2564], ["Ge", 0.5014, 0.4986, 0.2564], ["Ge", 0.7486, 0.7514, 0.2564], ["Ge", 0.3736, 0.1236, 0.2135], ["Ge", 0.3736, 0.6236, 0.2135], ["Ge", 0.8736, 0.1236, 0.2135], ["Ge", 0.8736, 0.6236, 0.2135], ["Si", 0.1264, 0.3764, 0.2135], ["Si", 0.1264, 0.8764, 0.2135], ["Si", 0.6264, 0.3764, 0.2135], ["Si", 0.6264, 0.8764, 0.2135], ["Si", 0.2486, 0.9986, 0.1716], ["Si", 0.2486, 0.4986, 0.1716], ["Si", 0.7486, 0.9986, 0.1716], ["Si", 0.7486, 0.4986, 0.1716], ["Ge", 0.0014, 0.2514, 0.1716], ["Ge", 0.0014, 0.7514, 0.1716], ["Ge", 0.5014, 0.2514, 0.1716], ["Ge", 0.5014, 0.7514, 0.1716], ["Ge", 0.1264, 0.1236, 0.1287], ["Ge", 0.3736, 0.3764, 0.1287], ["Ge", 0.1264, 0.6236, 0.1287], ["Ge", 0.3736, 0.8764, 0.1287], ["Ge", 0.6264, 0.1236, 0.1287], ["Ge", 0.8736, 0.3764, 0.1287], ["Ge", 0.6264, 0.6236, 0.1287], ["Ge", 0.8736, 0.8764, 0.1287], ["Ge", 0.9943, 0.0012, 0.085], ["Ge", 0.2496, 0.2522, 0.083], ["Ge", 0.0073, 0.4972, 0.0797], ["Ge", 0.2439, 0.7518, 0.0836], ["Ge", 0.5017, 0.0003, 0.0839], ["Ge", 0.7527, 0.248, 0.0828], ["Ge", 0.5039, 0.4972, 0.0852], ["Ge", 0.7574, 0.7482, 0.0827], ["Ge", 0.3722, 0.1201, 0.0407], ["Ge", 0.3681, 0.6166, 0.0435], ["Ge", 0.8722, 0.1179, 0.037], ["Ge", 0.883, 0.6235, 0.0345], ["Si", 0.1398, 0.3765, 0.0345], ["Si", 0.1168, 0.8814, 0.0428], ["Si", 0.6352, 0.3797, 0.0419], ["Si", 0.6322, 0.881, 0.0424], ["Si", 0.2287, 0.0081, 0.0016], ["Si", 0.2985, 0.4759, 0.9929], ["Si", 0.7599, 0.9762, 0.9937], ["Si", 0.7271, 0.5241, 0.9964], ["Ge", 0.0306, 0.2182, 0.9965], ["Ge", 0.9899, 0.7798, 0.9903], ["Ge", 0.4973, 0.2615, 0.003], ["Ge", 0.5152, 0.7343, 0.0072], ["Ga", 0.4264, 0.4785, 0.524], ["O", 0.7526, 0.2211, 0.7977], ["Ga", 0.414, 0.3456, 0.6862], ["Ga", 0.7425, 0.1191, 0.8412], ["O", 0.1011, 0.2439, 0.8678], ["Ga", 0.6983, 0.5868, 0.9049], ["O", 0.1709, 0.7952, 0.6686], ["O", 0.2613, 0.2941, 0.6772], ["Ga", 0.259, 0.8532, 0.7204], ["Ga", 0.7746, 0.1655, 0.5241], ["O", 0.7582, 0.9536, 0.8573], ["Ga", 0.8271, 0.7549, 0.549], ["Ga", 0.7608, 0.6681, 0.7698], ["O", 0.3832, 0.8881, 0.4518], ["Ga", 0.8121, 0.9098, 0.9125], ["O", 0.8769, 0.7376, 0.8098], ["O", 0.977, 0.1482, 0.6101], ["O", 0.2238, 0.9522, 0.8863], ["O", 0.912, 0.6025, 0.7453], ["O", 0.4077, 0.7234, 0.6306], ["Ga", 0.178, 0.1296, 0.5057], ["O", 0.3277, 0.3188, 0.8197], ["O", 0.0144, 0.4548, 0.5524], ["O", 0.35, 0.7173, 0.7335], ["Ga", 0.0726, 0.0609, 0.6466], ["O", 0.917, 0.0479, 0.6903], ["Ga", 0.6701, 0.6195, 0.4927], ["O", 0.6346, 0.1693, 0.5537], ["Ga", 0.7483, 0.3806, 0.8147], ["Ga", 0.5811, 0.3312, 0.5717], ["O", 0.6147, 0.8562, 0.6697], ["O", 0.5088, 0.4637, 0.66], ["O", 0.482, 0.3219, 0.526], ["O", 0.0113, 0.9227, 0.6212], ["Ga", 0.4803, 0.2331, 0.8233], ["O", 0.6051, 0.1565, 0.8694], ["O", 0.115, 0.9838, 0.5226], ["O", 0.5725, 0.3709, 0.8255], ["O", 0.3957, 0.3729, 0.9847], ["O", 0.7016, 0.2609, 0.6897], ["Ga", 0.8867, 0.9137, 0.7219], ["Ga", 0.5728, 0.5392, 0.8342], ["Ga", 0.2178, 0.6169, 0.7329], ["Ga", 0.577, 0.1953, 0.7294], ["O", 0.4966, 0.7632, 0.9552], ["O", 0.7104, 0.0075, 0.9456], ["O", 0.5785, 0.2073, 0.9619], ["O", 0.381, 0.0912, 0.8346], ["Ga", 0.15, 0.4224, 0.5206], ["Ga", 0.1387, 0.4047, 0.6741], ["O", 0.6239, 0.6219, 0.0002], ["Ga", 0.8959, 0.4208, 0.5097], ["Ga", 0.306, 0.4799, 0.8115], ["Ga", 0.5954, 0.1065, 0.6055], ["O", 0.103, 0.8037, 0.8443], ["Ga", 0.3316, 0.0778, 0.8871], ["O", 0.2573, 0.98, 0.7596], ["O", 0.7506, 0.4891, 0.5175], ["O", 0.9185, 0.9436, 0.4538], ["O", 0.3886, 0.3974, 0.4394], ["Ga", 0.1476, 0.8123, 0.5376], ["O", 0.7326, 0.514, 0.8556], ["O", 0.1737, 0.5137, 0.7769], ["O", 0.8723, 0.6217, 0.5811], ["O", 0.5444, 0.2575, 0.621], ["O", 0.9339, 0.3954, 0.8082], ["O", 0.5137, 0.5504, 0.4836], ["Ga", 0.7202, 0.5558, 0.5762], ["Ga", 0.0252, 0.7949, 0.7925], ["Ga", 0.0814, 0.8744, 0.9001], ["O", 0.7615, 0.7507, 0.8975], ["Ga", 0.2455, 0.7471, 0.6202], ["Ga", 0.0176, 0.5537, 0.5994], ["O", 0.9694, 0.2476, 0.9483], ["O", 0.7642, 0.839, 0.7491], ["O", 0.4765, 0.9899, 0.6066], ["O", 0.514, 0.5045, 0.5734], ["O", 0.232, 0.5339, 0.686], ["Ga", 0.0126, 0.7774, 0.6511], ["O", 0.009, 0.4148, 0.7114], ["O", 0.7428, 0.0706, 0.6268], ["O", 0.8743, 0.3779, 0.4475], ["O", 0.0471, 0.7673, 0.9401], ["Ga", 0.6207, 0.4992, 0.729], ["O", 0.0863, 0.1344, 0.4558], ["O", 0.5202, 0.367, 0.7311], ["Ga", 0.3044, 0.1117, 0.6771], ["O", 0.7375, 0.1901, 0.4713], ["O", 0.6597, 0.6426, 0.6248], ["Ga", 0.9601, 0.95, 0.5067], ["O", 0.7887, 0.8556, 0.5939], ["O", 0.0422, 0.4783, 0.4789], ["Ga", 0.4655, 0.8748, 0.6489], ["Ga", 0.407, 0.9961, 0.7882], ["Ga", 0.2496, 0.3189, 0.8718], ["O", 0.9966, 0.94, 0.7634], ["O", 0.9847, 0.6117, 0.6536], ["O", 0.6535, 0.6252, 0.434], ["O", 0.5263, 0.0812, 0.4722], ["O", 0.7407, 0.4928, 0.6861], ["O", 0.7162, 0.4983, 0.7755], ["Ga", 0.8978, 0.5335, 0.6937], ["Ga", 0.1116, 0.0619, 0.753], ["O", 0.1263, 0.7505, 0.7494], ["Ga", 0.7499, 0.7929, 0.8417], ["Ga", 0.9916, 0.1607, 0.9031], ["O", 0.1274, 0.679, 0.5893], ["Ga", 0.3836, 0.855, 0.9331], ["O", 0.2781, 0.9116, 0.9701], ["Ga", 0.7363, 0.78, 0.6408], ["O", 0.3223, 0.7424, 0.8958], ["Ga", 0.8751, 0.0025, 0.5976], ["O", 0.2723, 0.489, 0.8687], ["O", 0.6743, 0.0566, 0.7188], ["O", 0.4535, 0.9953, 0.9144], ["Ga", 0.6615, 0.3769, 0.6519], ["Ga", 0.3663, 0.5835, 0.9046], ["O", 0.2943, 0.2199, 0.4756], ["Ga", 0.5038, 0.5899, 0.6233], ["O", 0.4334, 0.5803, 0.8029], ["O", 0.2744, 0.513, 0.5284], ["O", 0.6015, 0.6616, 0.7368], ["O", 0.5044, 0.8901, 0.7572], ["O", 0.1388, 0.1053, 0.9805], ["O", 0.9768, 0.8047, 0.5327], ["O", 0.1994, 0.7544, 0.4874], ["O", 0.8668, 0.8018, 0.6774], ["O", 0.2338, 0.087, 0.6246], ["O", 0.1482, 0.0777, 0.6969], ["O", 0.8873, 0.1802, 0.8603], ["Ga", 0.7763, 0.1202, 0.6798], ["O", 0.4499, 0.1783, 0.6906], ["O", 0.5058, 0.1393, 0.7764], ["Ga", 0.2676, 0.8227, 0.8497], ["O", 0.073, 0.1954, 0.778], ["O", 0.3254, 0.2253, 0.9078], ["O", 0.7556, 0.5067, 0.9488], ["O", 0.6706, 0.6906, 0.5444], ["O", 0.6339, 0.7089, 0.814], ["O", 0.2638, 0.8584, 0.5771], ["O", 0.5286, 0.575, 0.8904], ["O", 0.3834, 0.8373, 0.8139], ["O", 0.7168, 0.4016, 0.5984], ["O", 0.9649, 0.9891, 0.9068], ["Ga", 0.6306, 0.9003, 0.7251], ["Ga", 0.5795, 0.1009, 0.9213], ["Ga", 0.9937, 0.246, 0.8216], ["O", 0.3571, 0.9422, 0.6828], ["Ga", 0.4756, 0.7285, 0.7744], ["Ga", 0.4378, 0.1766, 0.5044], ["O", 0.7829, 0.7492, 0.4812], ["O", 0.2826, 0.5494, 0.9516], ["O", 0.1346, 0.2631, 0.5379], ["O", 0.0606, 0.3968, 0.6232], ["Ga", 0.0145, 0.2851, 0.5795], ["O", 0.853, 0.0281, 0.5405], ["Ga", 0.0078, 0.4721, 0.7663], ["O", 0.8561, 0.8749, 0.9752], ["O", 0.3305, 0.0934, 0.5366], ["O", 0.8866, 0.2773, 0.5386], ["Ga", 0.3189, 0.013, 0.584]]}, "structure_after_r2scan": {"lattice_angstrom": [[11.229, 0.0, 0.0], [0.0, 11.229, 0.0], [0.0, 0.0, 32.719]], "sites_fractional": [["Ge", 0.0001, 0.0254, 0.4233], ["Ge", 0.2834, 0.2726, 0.424], ["Ge", 0.9854, 0.4661, 0.4279], ["Ge", 0.2565, 0.7861, 0.4355], ["Ge", 0.4783, 0.9881, 0.4299], ["Ge", 0.7589, 0.2633, 0.426], ["Ge", 0.4881, 0.5039, 0.4284], ["Ge", 0.7506, 0.7424, 0.43], ["Ge", 0.3795, 0.1232, 0.3824], ["Ge", 0.3622, 0.637, 0.39], ["Ge", 0.8681, 0.1327, 0.3805], ["Ge", 0.8853, 0.6263, 0.3877], ["Si", 0.1292, 0.3705, 0.3855], ["Si", 0.1299, 0.8909, 0.3872], ["Si", 0.6228, 0.3847, 0.3874], ["Si", 0.6297, 0.8818, 0.3903], ["Si", 0.2505, 0.0018, 0.3421], ["Si", 0.2489, 0.5038, 0.345], ["Si", 0.7454, 0.9983, 0.3434], ["Si", 0.7524, 0.5019, 0.3449], ["Ge", 0.0037, 0.2532, 0.3414], ["Ge", 0.0093, 0.7565, 0.3449], ["Ge", 0.5077, 0.255, 0.343], ["Ge", 0.5017, 0.7547, 0.3464], ["Ge", 0.1264, 0.1236, 0.3003], ["Ge", 0.3736, 0.3764, 0.3003], ["Ge", 0.1264, 0.6236, 0.3003], ["Ge", 0.3736, 0.8764, 0.3003], ["Ge", 0.6264, 0.1236, 0.3003], ["Ge", 0.8736, 0.3764, 0.3003], ["Ge", 0.6264, 0.6236, 0.3003], ["Ge", 0.8736, 0.8764, 0.3003], ["Ge", 0.0014, 0.9986, 0.2564], ["Ge", 0.2486, 0.2514, 0.2564], ["Ge", 0.0014, 0.4986, 0.2564], ["Ge", 0.2486, 0.7514, 0.2564], ["Ge", 0.5014, 0.9986, 0.2564], ["Ge", 0.7486, 0.2514, 0.2564], ["Ge", 0.5014, 0.4986, 0.2564], ["Ge", 0.7486, 0.7514, 0.2564], ["Ge", 0.3736, 0.1236, 0.2135], ["Ge", 0.3736, 0.6236, 0.2135], ["Ge", 0.8736, 0.1236, 0.2135], ["Ge", 0.8736, 0.6236, 0.2135], ["Si", 0.1264, 0.3764, 0.2135], ["Si", 0.1264, 0.8764, 0.2135], ["Si", 0.6264, 0.3764, 0.2135], ["Si", 0.6264, 0.8764, 0.2135], ["Si", 0.2486, 0.9986, 0.1716], ["Si", 0.2486, 0.4986, 0.1716], ["Si", 0.7486, 0.9986, 0.1716], ["Si", 0.7486, 0.4986, 0.1716], ["Ge", 0.0014, 0.2514, 0.1716], ["Ge", 0.0014, 0.7514, 0.1716], ["Ge", 0.5014, 0.2514, 0.1716], ["Ge", 0.5014, 0.7514, 0.1716], ["Ge", 0.1264, 0.1236, 0.1287], ["Ge", 0.3736, 0.3764, 0.1287], ["Ge", 0.1264, 0.6236, 0.1287], ["Ge", 0.3736, 0.8764, 0.1287], ["Ge", 0.6264, 0.1236, 0.1287], ["Ge", 0.8736, 0.3764, 0.1287], ["Ge", 0.6264, 0.6236, 0.1287], ["Ge", 0.8736, 0.8764, 0.1287], ["Ge", 0.9929, 0.0004, 0.0856], ["Ge", 0.2496, 0.2493, 0.0838], ["Ge", 0.0079, 0.4946, 0.0807], ["Ge", 0.2443, 0.7493, 0.0846], ["Ge", 0.5008, 0.0001, 0.0853], ["Ge", 0.7524, 0.2472, 0.0834], ["Ge", 0.5031, 0.4973, 0.0858], ["Ge", 0.7575, 0.7462, 0.083], ["Ge", 0.368, 0.1139, 0.0416], ["Ge", 0.3654, 0.6141, 0.0437], ["Ge", 0.8684, 0.1145, 0.0371], ["Ge", 0.8802, 0.6157, 0.0351], ["Si", 0.1363, 0.3705, 0.0354], ["Si", 0.1134, 0.8753, 0.0447], ["Si", 0.6303, 0.375, 0.0429], ["Si", 0.6264, 0.8771, 0.0439], ["Si", 0.2241, 0.999, 0.0036], ["Si", 0.2926, 0.4685, 0.9957], ["Si", 0.7552, 0.9679, 0.9961], ["Si", 0.7202, 0.5185, 0.9984], ["Ge", 0.0288, 0.211, 0.9976], ["Ge", 0.9849, 0.7739, 0.9934], ["Ge", 0.4917, 0.2563, 0.0055], ["Ge", 0.5119, 0.7315, 0.008], ["Ga", 0.407, 0.4648, 0.5226], ["O", 0.7345, 0.2028, 0.8009], ["Ga", 0.3615, 0.3503, 0.6894], ["Ga", 0.7248, 0.1021, 0.8448], ["O", 0.0824, 0.229, 0.8673], ["Ga", 0.6798, 0.5698, 0.9063], ["O", 0.1502, 0.7787, 0.6699], ["O", 0.2209, 0.2697, 0.6754], ["Ga", 0.2383, 0.8364, 0.7183], ["Ga", 0.7547, 0.1514, 0.5219], ["O", 0.744, 0.9366, 0.86], ["Ga", 0.8118, 0.738, 0.5475], ["Ga", 0.7329, 0.6542, 0.7717], ["O", 0.376, 0.8812, 0.4499], ["Ga", 0.7982, 0.8936, 0.9151], ["O", 0.8549, 0.7237, 0.811], ["O", 0.9557, 0.1287, 0.6089], ["O", 0.2092, 0.9378, 0.8875], ["O", 0.8769, 0.58, 0.748], ["O", 0.3826, 0.7089, 0.6289], ["Ga", 0.157, 0.1248, 0.5041], ["O", 0.3017, 0.3032, 0.8196], ["O", 0.9923, 0.4416, 0.5542], ["O", 0.3252, 0.6997, 0.7341], ["Ga", 0.0514, 0.0392, 0.6445], ["O", 0.8848, 0.0314, 0.6921], ["Ga", 0.654, 0.6065, 0.4932], ["O", 0.6161, 0.1549, 0.5521], ["Ga", 0.7246, 0.3614, 0.8169], ["Ga", 0.5607, 0.3156, 0.5707], ["O", 0.5927, 0.8344, 0.6683], ["O", 0.4708, 0.4452, 0.6576], ["O", 0.4594, 0.3074, 0.5259], ["O", 0.9865, 0.9034, 0.6214], ["Ga", 0.4522, 0.2191, 0.8208], ["O", 0.5909, 0.139, 0.873], ["O", 0.0929, 0.9774, 0.5195], ["O", 0.5476, 0.3506, 0.8281], ["O", 0.3924, 0.3688, 0.9862], ["O", 0.6673, 0.2424, 0.6903], ["Ga", 0.8653, 0.8902, 0.72], ["Ga", 0.5543, 0.5214, 0.8347], ["Ga", 0.1958, 0.597, 0.7359], ["Ga", 0.5383, 0.1799, 0.7256], ["O", 0.4907, 0.7511, 0.9555], ["O", 0.7007, 0.9946, 0.9484], ["O", 0.5692, 0.1947, 0.9646], ["O", 0.3656, 0.0735, 0.835], ["Ga", 0.1298, 0.4142, 0.5228], ["Ga", 0.1017, 0.3807, 0.6766], ["O", 0.6269, 0.6249, 0.0029], ["Ga", 0.8779, 0.407, 0.5093], ["Ga", 0.2835, 0.4652, 0.8136], ["Ga", 0.5749, 0.0892, 0.6029], ["O", 0.0832, 0.7902, 0.8457], ["Ga", 0.3202, 0.0619, 0.8883], ["O", 0.2337, 0.9602, 0.7587], ["O", 0.7331, 0.4751, 0.5185], ["O", 0.9037, 0.929, 0.4518], ["O", 0.3766, 0.3891, 0.4417], ["Ga", 0.1347, 0.8163, 0.5292], ["O", 0.7123, 0.4927, 0.8576], ["O", 0.1478, 0.4974, 0.7805], ["O", 0.8479, 0.6088, 0.5839], ["O", 0.5212, 0.2376, 0.619], ["O", 0.9088, 0.3767, 0.8097], ["O", 0.4977, 0.5394, 0.4837], ["Ga", 0.696, 0.5404, 0.5767], ["Ga", 0.0037, 0.7773, 0.7938], ["Ga", 0.0664, 0.8618, 0.9017], ["O", 0.7462, 0.7339, 0.8999], ["Ga", 0.2214, 0.737, 0.6194], ["Ga", 0.9844, 0.5294, 0.6034], ["O", 0.9672, 0.2373, 0.9491], ["O", 0.7405, 0.8198, 0.7473], ["O", 0.4547, 0.9726, 0.6045], ["O", 0.4944, 0.4905, 0.5722], ["O", 0.2217, 0.4885, 0.6945], ["Ga", 0.9938, 0.7481, 0.6479], ["O", 0.9786, 0.3957, 0.7149], ["O", 0.7195, 0.0533, 0.6262], ["O", 0.8614, 0.3744, 0.4478], ["O", 0.0392, 0.7569, 0.9428], ["Ga", 0.5873, 0.4832, 0.7319], ["O", 0.0583, 0.1325, 0.4573], ["O", 0.4788, 0.3597, 0.732], ["Ga", 0.2767, 0.0982, 0.6755], ["O", 0.7204, 0.1872, 0.4699], ["O", 0.6339, 0.625, 0.6252], ["Ga", 0.9362, 0.9354, 0.5053], ["O", 0.7671, 0.8393, 0.592], ["O", 0.0269, 0.4709, 0.481], ["Ga", 0.4451, 0.8596, 0.6471], ["Ga", 0.383, 0.9791, 0.7876], ["Ga", 0.2297, 0.3024, 0.8727], ["O", 0.9743, 0.9173, 0.7621], ["O", 0.9551, 0.5814, 0.6586], ["O", 0.6441, 0.6189, 0.4357], ["O", 0.5142, 0.0675, 0.4743], ["O", 0.7034, 0.4709, 0.6889], ["O", 0.6788, 0.4825, 0.7796], ["Ga", 0.8606, 0.5101, 0.6968], ["Ga", 0.086, 0.0407, 0.7518], ["O", 0.0997, 0.7256, 0.7507], ["Ga", 0.7317, 0.7771, 0.8444], ["Ga", 0.9787, 0.147, 0.9044], ["O", 0.0866, 0.6634, 0.6021], ["Ga", 0.3739, 0.8402, 0.9345], ["O", 0.2737, 0.9011, 0.9725], ["Ga", 0.7163, 0.7613, 0.6387], ["O", 0.3094, 0.7282, 0.8973], ["Ga", 0.8524, 0.9853, 0.5969], ["O", 0.256, 0.4721, 0.8709], ["O", 0.6315, 0.0371, 0.7153], ["O", 0.4411, 0.9819, 0.9161], ["Ga", 0.6219, 0.3572, 0.6523], ["Ga", 0.3504, 0.5682, 0.9063], ["O", 0.2774, 0.2072, 0.4742], ["Ga", 0.4782, 0.5735, 0.6221], ["O", 0.4115, 0.5647, 0.8045], ["O", 0.2564, 0.5009, 0.5324], ["O", 0.5741, 0.647, 0.7392], ["O", 0.4821, 0.8726, 0.758], ["O", 0.1352, 0.0963, 0.9823], ["O", 0.9656, 0.7924, 0.5327], ["O", 0.1912, 0.7466, 0.4829], ["O", 0.8474, 0.7811, 0.675], ["O", 0.2113, 0.0635, 0.6232], ["O", 0.1228, 0.0519, 0.6956], ["O", 0.87, 0.1629, 0.863], ["Ga", 0.7437, 0.1003, 0.6803], ["O", 0.4125, 0.1772, 0.6892], ["O", 0.4746, 0.1267, 0.7739], ["Ga", 0.2485, 0.8064, 0.8518], ["O", 0.047, 0.171, 0.7787], ["O", 0.3075, 0.2095, 0.9083], ["O", 0.7401, 0.4936, 0.9505], ["O", 0.6518, 0.6754, 0.5447], ["O", 0.6152, 0.6947, 0.8164], ["O", 0.2365, 0.8411, 0.5745], ["O", 0.5113, 0.5591, 0.8912], ["O", 0.3592, 0.8206, 0.8142], ["O", 0.6907, 0.3869, 0.6002], ["O", 0.9503, 0.9753, 0.909], ["Ga", 0.6048, 0.8786, 0.7238], ["Ga", 0.5676, 0.0869, 0.9246], ["Ga", 0.9698, 0.227, 0.8222], ["O", 0.3394, 0.9276, 0.6821], ["Ga", 0.4491, 0.7134, 0.7758], ["Ga", 0.418, 0.1622, 0.5036], ["O", 0.7746, 0.7367, 0.4842], ["O", 0.2704, 0.539, 0.9538], ["O", 0.1154, 0.2529, 0.5388], ["O", 0.0269, 0.3738, 0.6253], ["Ga", 0.9909, 0.267, 0.5791], ["O", 0.8313, 0.0134, 0.5393], ["Ga", 0.9819, 0.4577, 0.7689], ["O", 0.8497, 0.8654, 0.9779], ["O", 0.3083, 0.0799, 0.5355], ["O", 0.8658, 0.263, 0.5383], ["Ga", 0.2982, 0.9961, 0.5819]]}, "definitions": "The barrier for holes is the channel's valence edge less the insulator's, and that for electrons is the insulator's conduction edge less the channel's. By our own rule, the glass's valence edge passes over one filled level for every 20 anions, which in oxides usually puts it 0.2 to 0.7 eV under the highest, and with nitrogen can put it further. Its conduction edge passes over up to as many empty levels that are spread over fewer than ten atoms.", "run_times": ["r²SCAN and HSE06 on the channel's crystal in our DFT code (8 atoms): 227 s on 16 vCPUs (AMD EPYC).", "melt, quench and vibrations of the glass with PET-MAD, 6 runs (125 atoms): 2,142 to 2,286 s each on 4 vCPUs (AMD EPYC).", "r²SCAN relaxation of the glass in our DFT code, 6 runs (125 atoms): 135 to 645 s each on 16 vCPUs (AMD EPYC, Intel Xeon).", "levels of the glass in our DFT code, once with HSE06 and twice with dielectric-dependent PBE0, 6 runs (125 atoms): 434 to 827 s each on 16 vCPUs (AMD EPYC).", "melt and quench of the insulator on the channel with PET-MAD, 10 runs (249 atoms): 678 to 1,497 s each on 16 vCPUs (AMD EPYC, Intel Xeon).", "r²SCAN relaxation of the stack in our DFT code, 10 runs (249 atoms): 292 to 657 s each on 16 vCPUs (AMD EPYC, Intel Xeon)."]}